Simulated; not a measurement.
{"formula": "CaCO3", "space_group": "P-1", "property": "Seebeck coefficient against doping and temperature", "of": {"carriers": "holes"}, "method": {"name": "Boltzmann equation at a constant relaxation time, on HSE06's bands with spin–orbit coupling, as our own script fitted them to its levels and r²SCAN's", "program": "The DFT code and BoltzTraP2 26.3.1", "known_error": "In our only tests with gaps over 1 eV in r²SCAN, on three oxides and TiCoSb, whose gaps reach 2.2 eV, it fell short of all 14 measured coefficients, typically by a third."}, "notes": ["BoltzTraP2 interpolated the bands from 260 k-points that symmetry leaves distinct, and misses further points near the edges by about 1 meV.", "Each mass is that of one parabolic band with as many holes and the same conductivity or Seebeck coefficient.", "While one sign of carrier conducts, the coefficient depends on how the relaxation time changes with energy, and not on its length. The second set of values has scattering in proportion to the density of states, which in doped crystals missed measurements by more, nearly always falling short, and sometimes had the wrong sign.", "Doping only moves the Fermi level in the static crystal's bands, which is crude at 10²¹ per cm³. Phonon drag and polarons are left out, and whether the crystal can be so doped or so heated isn't calculated.", "The remaining notes are on the crystal's structure and ground state.", "The gap in r²SCAN is typically 20 to 30% too narrow, by our tests."], "caution": "Some of these results are doubtful; see the notes after them.", "values": {"net_doping_per_cm3": [1e+18, 1e+19, 1e+20, 1e+21], "seebeck_coefficient_microvolt_per_K": {"300 K": [691, 493, 297, 119], "600 K": [761, 563, 365, 169], "900 K": [797, 599, 401, 203]}, "seebeck_coefficient_with_scattering_by_density_of_states_microvolt_per_K": {"300 K": [630, 432, 237, 63], "600 K": [714, 516, 318, 127], "900 K": [760, 562, 364, 168]}, "seebeck_coefficient_by_axis_microvolt_per_K": {"best conducting": {"300 K": [693, 495, 300, 123], "600 K": [763, 564, 366, 170], "900 K": [795, 596, 398, 199]}, "second": {"300 K": [684, 486, 290, 109], "600 K": [756, 558, 360, 165], "900 K": [800, 601, 403, 208]}, "third": {"300 K": [687, 488, 292, 108], "600 K": [772, 574, 377, 188], "900 K": [835, 637, 439, 248]}}, "conductivity_over_relaxation_time_1e18_per_ohm_m_s": {"300 K": [0.0095, 0.095, 0.93, 7.9], "600 K": [0.0063, 0.063, 0.62, 5.4], "900 K": [0.0044, 0.044, 0.43, 3.9]}, "conductivity_over_relaxation_time_by_axis_1e18_per_ohm_m_s": {"best conducting": {"300 K": [0.02, 0.2, 2.0, 17], "600 K": [0.014, 0.14, 1.3, 12], "900 K": [0.0094, 0.094, 0.93, 8.4]}, "second": {"300 K": [0.0076, 0.076, 0.74, 6.0], "600 K": [0.0047, 0.047, 0.47, 4.0], "900 K": [0.0033, 0.033, 0.32, 2.9]}, "third": {"300 K": [0.0008, 0.008, 0.078, 0.64], "600 K": [0.00052, 0.0052, 0.052, 0.45], "900 K": [0.00041, 0.0041, 0.041, 0.38]}}, "fermi_level_below_the_valence_band_top_eV": {"300 K": [-0.15, -0.09, -0.02, 0.06], "600 K": [-0.36, -0.24, -0.12, 0.02], "900 K": [-0.59, -0.41, -0.23, -0.04]}, "conductivity_mass_in_electron_masses": {"300 K": [3.0, 3.0, 3.0, 3.6], "600 K": [4.5, 4.5, 4.6, 5.2], "900 K": [6.5, 6.5, 6.5, 7.3]}, "seebeck_mass_in_electron_masses": {"300 K": [4.6, 4.6, 4.6, 4.4], "600 K": [4.0, 4.0, 4.0, 3.7], "900 K": [3.5, 3.5, 3.5, 3.3]}, "highest_power_factor_over_relaxation_time_1e10_W_per_m_K2_s": {"300 K": 12, "600 K": 16, "900 K": 16}, "doping_at_that_power_factor_per_cm3": {"300 K": 5e+20, "600 K": 8e+20, "900 K": 1e+21}, "seebeck_coefficient_at_that_power_factor_microvolt_per_K": {"300 K": 165, "600 K": 189, "900 K": 203}, "gap_of_these_bands_eV": 7.1}, "structure": {"cell": {"a": 6.211, "b": 6.416, "c": 6.429, "alpha": 94.12, "beta": 105.74, "gamma": 106.44}, "sites": [["Ca", "2i", 0.0409, 0.2642, 0.3273], ["Ca", "2i", 0.4521, 0.8081, 0.222], ["C", "2i", 0.0105, 0.2408, 0.7767], ["C", "2i", 0.4795, 0.2691, 0.2649], ["O", "2i", 0.0431, 0.7717, 0.0467], ["O", "2i", 0.0837, 0.6494, 0.3629], ["O", "2i", 0.1422, 0.1372, 0.7227], ["O", "2i", 0.3802, 0.1372, 0.3802], ["O", "2i", 0.389, 0.7958, 0.8329], ["O", "2i", 0.438, 0.45, 0.2477]], "relaxed_in": "r²SCAN", "starting_structure": "a calculated one from the Materials Project"}, "ground_state": {"method": "r²SCAN", "program": "dft", "energy_above_hull_meV_per_atom": 0, "magnetic_order": "none"}, "notes_on_the_results": {"notes": ["The bands are r²SCAN's, corrected by a fit to HSE06's own levels at 40 k-points. Near the edges the fit misses a point that is left out of it by about 5 meV, on average.", "The bands have a gap of 7.10 eV, against a gap of 5.75 eV in r²SCAN with spin–orbit coupling.", "Within 0.3 eV of their top, the valence bands have maxima at Γ (one valley), at a point near k = (0.18, −0.33, 0.18) (2 valleys, 0.22 eV lower), at the zone-boundary point k = (0.5, 0, 0) (one valley, 0.24 eV lower) and at a point near k = (0.33, 0.02, −0.22) (2 valleys, 0.25 eV lower). Here k is in the reciprocal axes of the conventional cell. Valleys with a barrier of under 15 meV between them count as one.", "The values without an axis are for grains of all orientations side by side. In so low a symmetry the axes are the conductivity's principal ones, which are found anew at each doping and temperature. It can conduct under 5% as well along the third as it does at best, so the coefficient there is of little use.", "The highest power factor is sought among the dopings of 10¹⁷ to 10²¹ per cm³ that give the coefficient the carriers' own sign, and leave the Fermi level within 0.5 eV of the gap. At 900 K it is still rising at one of those limits."]}, "run_times": {"this_property": ["r²SCAN+SOC single point with band energies, 5 runs (20 atoms, 48 k-points): from 16 s (bands at 10 k-points) to 42 s (bands at 91 k-points) on 16 vCPUs (AMD EPYC), summing to 2.8 min.", "Gaussian-process model of a hybrid's correction to the bands, 3 runs: 2 s each on 4 vCPUs (Intel Xeon), summing to 6 s.", "HSE06+SOC single point with band energies, 2 runs (20 atoms, 18 k-points, light settings): 77 s (bands at 12 k-points) and 1.7 min (bands at 18 k-points) on 16 vCPUs (AMD EPYC).", "BoltzTraP2, band interpolation and Boltzmann transport (20 atoms, 12 bands, 260 irreducible k-points): 5 s on 4 vCPUs (Intel Xeon).", "BoltzTraP2, band interpolation and search for valleys (20 atoms, 12 bands, 260 irreducible k-points): 2 s on 4 vCPUs (Intel Xeon).", "Together these used 93 vCPU-minutes."]}}